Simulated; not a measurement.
{"formula": "Zn4Ga4Al3", "space_group": "P-1", "property": "electric field gradients and quadrupole couplings", "method": {"name": "r²SCAN", "program": "dft", "known_error": "In our tests on 74 crystals, 83 quadrupole couplings of various elements lay typically 10% from the measured ones, and within 25% four times in five, though small ones can be far off."}, "notes": ["The gradients are for atoms at rest. Vzz is the tensor's principal value of largest size. A coupling is the size of eQVzz/h, for the isotope's tabulated quadrupole moment Q (Stone, IAEA, INDC(NDS)-0833, 2021). A site's number counts its element's sites in the structure's order.", "The remaining notes are on the crystal's structure and ground state.", "The crystal's structure is within 0.1 Å of space group C2/m."], "caution": "Some of these results are doubtful; see the notes after them.", "values": {"sites": {"Zn1": {"Vzz_1e21_V_per_m2": -2.99, "asymmetry": 0.25, "isotope": "67Zn", "quadrupole_coupling_size_MHz": 8.82, "highest_NQR_line_MHz": 2.61}, "Zn2": {"Vzz_1e21_V_per_m2": -2.76, "asymmetry": 0.31, "isotope": "67Zn", "quadrupole_coupling_size_MHz": 8.15, "highest_NQR_line_MHz": 2.4}, "Ga1": {"Vzz_1e21_V_per_m2": -2.08, "asymmetry": 0.4, "isotope": "69Ga", "quadrupole_coupling_size_MHz": 8.6, "highest_NQR_line_MHz": 4.41}, "Ga2": {"Vzz_1e21_V_per_m2": -3.85, "asymmetry": 0.16, "isotope": "69Ga", "quadrupole_coupling_size_MHz": 15.9, "highest_NQR_line_MHz": 8.0}, "Al1": {"Vzz_1e21_V_per_m2": 0.57, "asymmetry": 0.53, "Vzz_axis": "at 80° to its shortest bond (to Zn)", "isotope": "27Al", "quadrupole_coupling_size_MHz": 2.0, "highest_NQR_line_MHz": 0.573}, "Al2": {"Vzz_1e21_V_per_m2": 1.0, "asymmetry": 0.26, "Vzz_axis": "at 76° to its shortest bond (to Zn)", "isotope": "27Al", "quadrupole_coupling_size_MHz": 3.54, "highest_NQR_line_MHz": 1.05}}}, "structure": {"cell": {"a": 2.814, "b": 7.348, "c": 9.295, "alpha": 105.74, "beta": 90.15, "gamma": 100.5}, "sites": [["Zn", "2i", 0.3413, 0.657, 0.9288], ["Zn", "2i", 0.4069, 0.8137, 0.4419], ["Ga", "2i", 0.2616, 0.5292, 0.6355], ["Ga", "2i", 0.4618, 0.9197, 0.7306], ["Al", "1a", 0, 0, 0], ["Al", "2i", 0.1307, 0.2722, 0.8155]], "relaxed_in": "r²SCAN", "starting_structure": "a calculated one from the Alexandria database"}, "ground_state": {"method": "r²SCAN", "program": "dft", "energy_above_hull_meV_per_atom": 78, "magnetic_order": "none"}, "notes_on_the_results": {"notes": ["At Al1, a coarser mesh of k-points changes the gradient by 21%.", "By Löwdin's projections, Al1's p orbital along the axis of Vzz holds 0.64 electrons, and the two across it 0.83 each on average; Al2's p orbital along the axis of Vzz holds 0.73 electrons, and the two across it 0.90 each on average. These counts move charge from anions to cations, so they compare only between sites with like neighbours, and to about 0.03 electron. In our tests an imbalance of under 0.2 electron followed the gradient poorly.", "At Zn1, Zn2, Ga1 and Ga2, a coarser mesh of k-points may change the gradient by up to a quarter, or by 0.04 × 10²¹ V/m² where it is small.", "The remaining notes are on the crystal's structure and ground state.", "The crystal's relaxation moved far from the starting structure."]}, "run_times": {"this_property": ["r²SCAN single point with electric field gradients, 2 runs (11 atoms): 18 s (528 k-points) and 37 s (1,152 k-points) on 16 vCPUs (AMD EPYC).", "r²SCAN single point (11 atoms, 528 k-points): 27 s on 16 vCPUs (AMD EPYC).", "Together these used 22 vCPU-minutes."]}}